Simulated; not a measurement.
{"formula": "FeAlIrO6", "space_group": "P-31c", "property": "magnetic moments under pressure", "method": {"name": "r²SCAN+U (U = 2.5 eV on Fe), from cells of slightly less and more volume with the shape and atoms relaxed, at 0 K", "program": "dft", "known_error": "In our tests of r²SCAN on three strongly magnetic metals, the net moment's fall with pressure was within 12% of the measured one in two of them, but three times too small in YFe₂, and in 29 crystals whose d ln m/d ln V was 1 or more, another meta-GGA found no magnetic order in half, and typically differed by a factor of two in the rest."}, "notes": ["The remaining notes are on the crystal's structure and ground state.", "A non-collinear magnetic order, of which none was calculated, may be lower.", "The ground state's two gaps alone don't show whether spin–orbit coupling has inverted the bands.", "The magnetic orders were compared without spin–orbit coupling, which is strong on Ir, and can change which is lowest.", "r²SCAN+U can choose the wrong magnetic order, or give one to a crystal that really has none."], "caution": "Some of these results are doubtful; see the notes after them.", "structure": {"cell": {"a": 4.893, "c": 8.657}, "sites": [["Fe", "2b", 0, 0, 0], ["Al", "2c", "1/3", "2/3", 0.25], ["Ir", "2d", "2/3", "1/3", 0.25], ["O", "12i", 0.006, 0.3486, 0.131]], "relaxed_in": "r²SCAN+U (U = 2.5 eV on Fe)", "starting_structure": "a calculated one from the Alexandria database"}, "values": {"log_moment_slope_with_log_volume": 0.3, "hydrostatic_bulk_modulus_GPa": 190}, "ground_state": {"method": "r²SCAN+U", "program": "dft", "energy_above_hull_meV_per_atom": 78, "magnetic_order": "ferrimagnetic", "kind_of_order_is_decided_in_this_method": false}, "notes_on_the_results": {"notes": ["With 2% less and more volume (steps of 0.02 in ln V), and the shape and atoms relaxed, in the same magnetic order, the pressure changes by +3.96 and −3.64 GPa, which is a bulk modulus of 190 GPa. Each 1% of volume changes a by 0.24% and c by 0.51%.", "The integral of the spin density's size, which is 0.75 μB per atom, changes by −0.65% when squeezed and by +0.56% when stretched, so d ln m/d ln V is 0.30. The net moment changes by +0.005 and −0.003 μB per formula unit.", "Spin–orbit coupling may invert the bands, and these values, which leave it out, could then be far off.", "The remaining notes are on the crystal's structure and ground state.", "The magnetic order is undecided, since the lowest states are too close to rank with confidence.", "The gap depends on the order: in r²SCAN+U and on the same k-points, another state, with opposed spins and no net moment, has a gap of 0.40 eV.", "The crystal comes out as a metal with its U, which suits insulators: a U favours moments, and an order of charges or orbitals that would open a gap can be missed."]}, "run_times": {"this_property": ["r²SCAN+U relaxation in a fixed cell, 5 runs (18 atoms, 600 k-points, spin-polarised): from 21 s (1 step) to 41 s (3 steps) on 16 vCPUs (AMD EPYC), summing to 2.5 min."]}}